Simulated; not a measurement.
{"material": "amorphous SiO₂/largely crystalline HfO₂ with an oxide layer of 50% Mo and 50% Pm", "family": "dipole layers between amorphous silica and largely crystalline hafnia", "design": {"dopant": "Mo", "codopant": "Pm", "share": 50}, "added_cations_1e14_per_cm2": {"Mo": 3.63, "Pm": 3.63}, "method": "Learned potentials made this structure. NEP89 quenched the two films, and PET-MAD relaxed them, and then, with every mass set to 25 u, melted the middle of the stack at 5000 K, held it at 3200 K for 4.5 ps, cooled it to 1400 K in 9 ps and then to 100 K, and relaxed it. r²SCAN in our DFT code at 500 eV (PAW, Γ point, dipole correction) then relaxed it for up to 12 steps, towards 0.12 eV/Å. Atoms tagged 0 stayed where the potentials put them, and those tagged 2 moved as one body. The undoped stacks' and crystalline oxides' values were calculated beforehand in our DFT code, with the same PAW files. A threshold shift is the vacuum step of a blank, which is the same stack with a layer of HfO₂, less this stack's. The learned potential is poor for open 4f shells, so it melted La in place of Pm, and only the DFT relaxation tells the two apart. There Pm is trivalent, with its 4f electrons held in the core, so their levels are left out of the gap.", "check_against_measurements": "This method missed its check: for six elements, differences between mean shifts were 0.32 V off, where 0.25 was allowed and predicting no change gives 0.44. That supports a large change's direction, and not its size. The other quantities are unchecked. No measured shift was compared for Mo. No measured shift was compared for Pm.", "limits": "There is no silicon channel, gate metal or fixed charge, and the layer was put at the interface by hand. The potentials have no explicit long-range electrostatics. PET-MAD's energies favour large dipoles more than r²SCAN's do, so it probably exaggerates differences between layers. The slab's free faces can set its gap. The melt's height is fixed by an assumed volume for each oxide, which the added thickness mostly repeats.", "note": "This is one small glass. Its step scatters from glass to glass by 0.6 to 1.2 V, depending on the layer, so only the mean of many is a prediction. A state's shares are as our DFT code divides it among the atoms, and another division would give other shares.", "caution": "Some of these results are doubtful; see the notes after them.", "zero_of_the_shifts": "The blank only adds HfO₂ to HfO₂, which should shift nothing, yet its vacuum step lies 0.26 ± 0.05 V from that of the stack with no layer, for an unknown cause. So the zero of these shifts is unsure by about that much, and those from the blank were mostly more negative than the measured ones.", "threshold_shift_of_all_cells_V": {"mean": -0.366, "standard_error": 0.074, "cells": 124, "mean_from_the_stack_with_no_layer": -0.095}, "r2SCAN": {"vacuum_step_hafnia_less_silica_eV": -1.102, "slab_gap_eV": 2.493, "highest_filled_state_shares": {"O": 0.95, "Si": 0.0, "Hf": 0.03, "Pm": 0.02, "Mo": 0.0}, "lowest_empty_state_shares": {"O": 0.41, "Si": 0.01, "Hf": 0.03, "Pm": 0.02, "Mo": 0.54}, "threshold_shift_V": -0.293, "largest_force_left_eV_per_angstrom": 2.314, "dopants": {"Mo": {"effective_coordination_number": 3.97, "oxygen_bond_angstrom": 1.788, "share_of_its_oxygens_on_Si": 0.19, "share_of_its_oxygens_on_Hf": 0.25}, "Pm": {"effective_coordination_number": 5.94, "oxygen_bond_angstrom": 2.392, "share_of_its_oxygens_on_Si": 0.29, "share_of_its_oxygens_on_Hf": 0.43}}, "Si_O_Si_bridges": 43, "oxygens_on_one_Si": 10, "O_O_bonds": 0}, "structure_from_the_learned_potentials": {"cell_angstrom": [10.5, 10.5, 30.0], "elements": "O O Si O Si O O O O O Si Si O O O O O O O Si O O Si O O O O O Si O O O O Si O Si O Si O O Si O O O Si O O O Si O Si Si Si Si Si O O O O O O O O O Si Si Si Si O Si O Si O O O Hf O O O O O O O Hf Hf O O O O O Hf Hf O O O O O O Hf Hf O O Hf O Hf O O Hf Hf O Hf Hf O O Hf O Hf O O Hf O O O O O O Hf O Hf O O Hf O O O Hf O Hf Hf O O Hf Hf O O Pm O O O O Pm O O Pm O O Mo O O O O O Mo Mo O Mo O O O Pm", "tags": "11101100100001111100010011001010101110101001101101000000001100000111111121221212111222211121221111211111122112211222122221212222112211121122211211111111111111111111111111", "positions_angstrom": [[9.034, 2.066, 13.69], [10.229, 4.653, 9.461], [1.258, 0.696, 9.239], [2.556, 7.418, 8.657], [5.137, 10.191, 14.113], [10.497, 2.935, 11.69], [2.048, 0.667, 7.83], [3.734, 3.728, 5.896], [1.332, 9.634, 9.769], [0.396, 8.59, 7.613], [4.088, 7.032, 8.307], [5.14, 9.681, 6.778], [4.251, 5.845, 7.219], [7.345, 10.169, 16.825], [10.42, 8.293, 13.813], [8.029, 3.867, 12.255], [0.176, 7.306, 9.822], [0.829, 5.693, 11.656], [7.866, 5.01, 7.508], [4.957, 4.532, 6.581], [5.914, 10.472, 7.979], [8.309, 10.42, 9.065], [1.022, 4.642, 8.47], [4.654, 8.32, 7.517], [8.411, 1.713, 10.876], [6.468, 9.105, 10.259], [7.579, 8.41, 7.808], [7.849, 2.363, 8.247], [1.497, 2.299, 11.817], [9.134, 9.117, 5.736], [1.929, 1.55, 10.427], [1.551, 3.405, 7.558], [7.068, 4.265, 9.855], [1.189, 8.236, 8.961], [7.762, 8.154, 12.366], [10.184, 5.932, 10.497], [5.058, 7.963, 12.022], [7.139, 3.821, 8.327], [3.399, 6.064, 11.669], [9.204, 5.132, 5.364], [2.248, 5.023, 11.173], [6.347, 9.361, 5.702], [3.873, 10.435, 6.105], [2.241, 4.933, 9.536], [6.414, 8.898, 11.859], [7.524, 7.031, 5.621], [6.126, 5.655, 11.788], [2.49, 3.612, 11.864], [2.306, 0.413, 6.246], [6.147, 10.157, 12.826], [7.704, 5.474, 5.959], [7.001, 9.549, 8.803], [0.225, 5.644, 5.752], [2.143, 3.384, 6.017], [7.676, 8.526, 6.183], [5.615, 3.677, 7.798], [6.231, 4.824, 5.552], [2.024, 1.841, 5.513], [4.924, 6.678, 9.642], [10.314, 1.404, 8.981], [0.423, 7.21, 5.296], [0.58, 5.734, 7.346], [1.295, 9.807, 5.581], [1.266, 4.502, 5.188], [0.193, 8.676, 6.021], [4.895, 6.539, 11.253], [7.472, 4.947, 11.232], [8.726, 1.435, 9.304], [8.671, 6.045, 11.015], [8.982, 2.537, 12.172], [9.25, 5.777, 13.861], [8.446, 9.257, 17.508], [9.106, 6.832, 22.978], [0.482, 1.157, 16.53], [7.356, 9.584, 24.751], [5.609, 8.296, 24.372], [3.719, 0.404, 20.918], [2.11, 4.312, 22.788], [9.505, 7.674, 20.0], [3.86, 1.902, 24.81], [3.846, 0.982, 17.31], [5.52, 3.227, 19.035], [7.117, 5.043, 17.738], [9.112, 3.053, 24.376], [0.358, 0.468, 23.277], [5.614, 4.304, 22.791], [0.362, 1.902, 24.805], [1.666, 10.472, 18.784], [0.444, 2.881, 20.666], [9.199, 5.232, 19.208], [9.107, 8.296, 24.37], [0.416, 6.408, 19.196], [3.853, 9.586, 24.746], [7.357, 7.144, 24.798], [3.755, 5.911, 17.346], [7.38, 5.257, 21.136], [4.007, 8.402, 20.626], [4.719, 8.375, 17.859], [7.358, 5.713, 23.272], [4.096, 1.802, 19.183], [9.033, 3.114, 17.232], [3.82, 5.583, 21.145], [5.654, 9.634, 20.67], [0.422, 5.445, 21.114], [2.172, 9.547, 20.6], [3.855, 7.146, 24.797], [3.858, 4.341, 24.743], [2.125, 3.965, 20.673], [5.352, 10.149, 17.083], [0.354, 9.587, 24.742], [3.856, 5.715, 23.272], [7.647, 6.621, 19.412], [2.234, 5.425, 19.265], [7.362, 1.9, 24.812], [3.859, 0.468, 23.284], [0.36, 4.343, 24.739], [3.782, 6.959, 19.168], [5.612, 9.554, 22.793], [2.109, 6.834, 22.974], [5.612, 3.05, 24.378], [2.111, 1.582, 22.989], [3.605, 6.786, 14.648], [5.608, 6.828, 22.981], [7.114, 8.297, 20.477], [2.106, 9.558, 22.788], [9.11, 4.307, 22.788], [2.111, 3.054, 24.374], [5.611, 1.579, 22.996], [2.302, 4.54, 17.237], [2.526, 3.041, 18.632], [9.109, 1.582, 22.992], [7.36, 0.465, 23.285], [0.336, 10.28, 21.146], [7.378, 0.234, 21.222], [5.354, 9.026, 15.231], [2.107, 8.298, 24.367], [7.956, 2.852, 19.699], [5.438, 4.464, 20.677], [0.357, 5.717, 23.266], [7.363, 4.34, 24.746], [9.102, 9.557, 22.791], [9.323, 3.959, 20.753], [8.972, 9.528, 20.651], [0.358, 7.147, 24.793], [0.65, 5.676, 17.323], [9.785, 3.713, 15.133], [4.085, 3.564, 15.899], [5.608, 0.296, 19.052], [1.806, 7.939, 19.387], [9.914, 8.981, 16.74], [2.471, 8.119, 13.604], [7.813, 7.793, 17.81], [6.53, 2.383, 16.765], [2.626, 1.535, 15.124], [5.318, 0.994, 15.09], [3.884, 3.016, 20.918], [0.812, 10.122, 17.226], [5.087, 2.91, 13.429], [2.023, 9.558, 16.101], [3.6, 10.128, 13.646], [1.607, 1.451, 13.137], [1.465, 3.569, 15.634], [5.574, 3.097, 15.056], [8.869, 7.479, 13.76], [6.627, 4.504, 15.031], [7.455, 3.334, 17.989], [7.902, 7.765, 15.138], [5.623, 6.137, 19.456], [9.123, 10.117, 18.745], [5.414, 6.746, 15.983]]}, "structure_after_r2SCAN": {"cell_angstrom": [10.5, 10.5, 30.0], "elements": "O O Si O Si O O O O O Si Si O O O O O O O Si O O Si O O O O O Si O O O O Si O Si O Si O O Si O O O Si O O O Si O Si Si Si Si Si O O O O O O O O O Si Si Si Si O Si O Si O O O Hf O O O O O O O Hf Hf O O O O O Hf Hf O O O O O O Hf Hf O O Hf O Hf O O Hf Hf O Hf Hf O O Hf O Hf O O Hf O O O O O O Hf O Hf O O Hf O O O Hf O Hf Hf O O Hf Hf O O Pm O O O O Pm O O Pm O O Mo O O O O O Mo Mo O Mo O O O Pm", "tags": "11101100100001111100010011001010101110101001101101000000001100000111111121221212111222211121221111211111122112211222122221212222112211121122211211111111111111111111111111", "positions_angstrom": [[8.9, 1.91, 13.59], [10.225, 4.632, 9.453], [1.259, 0.686, 9.267], [2.556, 7.418, 8.657], [4.991, 10.317, 14.016], [10.423, 2.939, 11.742], [2.048, 0.667, 7.83], [3.734, 3.728, 5.896], [1.317, 9.63, 9.757], [0.396, 8.59, 7.613], [4.088, 7.032, 8.307], [5.14, 9.681, 6.778], [4.251, 5.845, 7.219], [7.531, 10.72, 16.504], [10.506, 8.236, 13.723], [8.065, 3.882, 12.212], [0.186, 7.289, 9.809], [0.827, 5.637, 11.632], [7.866, 5.01, 7.508], [4.957, 4.532, 6.581], [5.914, 10.472, 7.979], [8.34, 10.406, 8.985], [1.022, 4.642, 8.47], [4.654, 8.32, 7.517], [8.353, 1.672, 10.808], [6.504, 9.116, 10.263], [7.579, 8.41, 7.808], [7.849, 2.363, 8.247], [1.44, 2.34, 11.894], [9.134, 9.117, 5.736], [1.839, 1.443, 10.591], [1.551, 3.405, 7.558], [7.093, 4.28, 9.842], [1.189, 8.236, 8.961], [7.73, 8.243, 12.455], [10.19, 5.92, 10.483], [5.085, 7.936, 12.041], [7.139, 3.821, 8.327], [3.452, 5.989, 11.689], [9.204, 5.132, 5.364], [2.274, 5.041, 11.152], [6.347, 9.361, 5.702], [3.873, 10.435, 6.105], [2.248, 4.945, 9.515], [6.372, 8.929, 11.865], [7.524, 7.031, 5.621], [6.145, 5.66, 11.758], [2.475, 3.598, 11.802], [2.306, 0.413, 6.246], [5.926, 10.26, 12.675], [7.704, 5.474, 5.959], [7.001, 9.549, 8.803], [0.225, 5.644, 5.752], [2.143, 3.384, 6.017], [7.676, 8.526, 6.183], [5.615, 3.677, 7.798], [6.231, 4.824, 5.552], [2.024, 1.841, 5.513], [4.926, 6.691, 9.638], [10.334, 1.427, 8.986], [0.423, 7.21, 5.296], [0.58, 5.734, 7.346], [1.295, 9.807, 5.581], [1.266, 4.502, 5.188], [0.193, 8.676, 6.021], [4.897, 6.543, 11.254], [7.487, 4.969, 11.212], [8.734, 1.417, 9.255], [8.678, 6.085, 11.003], [8.864, 2.464, 12.113], [9.365, 5.736, 13.741], [8.66, 9.777, 17.085], [9.412, 7.321, 22.668], [0.485, 1.864, 16.4], [7.662, 10.074, 24.441], [5.915, 8.785, 24.061], [4.073, 0.942, 20.645], [2.417, 4.802, 22.478], [9.835, 8.298, 19.648], [4.166, 2.391, 24.5], [4.075, 1.362, 17.245], [6.036, 3.712, 18.85], [7.314, 5.724, 17.484], [9.418, 3.543, 24.066], [0.664, 0.958, 22.967], [5.92, 4.793, 22.481], [0.668, 2.392, 24.494], [1.734, 11.243, 18.703], [0.78, 3.426, 20.327], [9.581, 5.839, 18.759], [9.413, 8.786, 24.06], [0.743, 7.071, 18.776], [4.16, 10.076, 24.435], [7.664, 7.634, 24.488], [4.522, 6.049, 17.557], [7.786, 5.632, 20.784], [4.296, 8.93, 20.47], [4.923, 8.794, 17.727], [7.664, 6.202, 22.961], [4.526, 2.383, 18.95], [9.306, 4.191, 16.343], [4.055, 6.076, 20.807], [5.966, 10.087, 20.382], [0.68, 5.996, 20.787], [2.497, 10.138, 20.337], [4.161, 7.636, 24.487], [4.164, 4.831, 24.433], [2.459, 4.493, 20.303], [5.548, 10.526, 16.876], [0.66, 10.077, 24.432], [4.162, 6.205, 22.961], [7.984, 7.181, 19.171], [2.409, 5.971, 18.923], [7.668, 2.389, 24.502], [4.165, 0.958, 22.973], [0.666, 4.832, 24.429], [4.066, 7.421, 19.062], [5.918, 10.044, 22.483], [2.415, 7.324, 22.663], [5.918, 3.54, 24.068], [2.417, 2.072, 22.679], [3.394, 6.604, 15.312], [5.914, 7.318, 22.671], [7.508, 8.819, 20.336], [2.412, 10.048, 22.477], [9.416, 4.797, 22.478], [2.417, 3.543, 24.064], [5.917, 2.068, 22.686], [2.725, 5.289, 16.796], [3.028, 3.699, 18.297], [9.415, 2.072, 22.682], [7.666, 0.955, 22.974], [0.616, 10.823, 20.894], [7.694, 0.787, 20.897], [5.416, 9.18, 15.119], [2.413, 8.788, 24.057], [8.664, 3.381, 18.939], [5.785, 4.992, 20.371], [0.663, 6.207, 22.956], [7.669, 4.83, 24.436], [9.408, 10.047, 22.481], [9.699, 4.562, 20.375], [9.276, 10.101, 20.382], [0.665, 7.636, 24.483], [1.308, 6.798, 16.839], [10.417, 3.555, 14.361], [4.29, 3.772, 15.427], [5.965, 0.753, 18.779], [2.143, 8.553, 19.155], [10.053, 9.575, 16.273], [2.192, 8.34, 14.863], [7.971, 8.434, 17.634], [6.951, 2.945, 16.338], [2.89, 1.861, 15.276], [5.202, 1.169, 14.935], [4.221, 3.551, 20.652], [0.683, 10.89, 17.283], [5.803, 2.95, 13.128], [2.033, 10.142, 16.317], [3.38, 10.143, 13.817], [1.458, 1.92, 13.433], [1.795, 3.966, 15.545], [5.904, 3.486, 14.747], [8.953, 7.429, 13.69], [6.476, 5.166, 14.672], [7.946, 4.055, 17.428], [8.087, 7.694, 15.143], [6.01, 6.82, 19.458], [9.544, 10.655, 18.304], [5.694, 7.033, 15.959]]}, "notes_on_the_results": {"known_limit": "Where our DFT code holds a lanthanide's 4f shell in the core, it uses pslibrary's PAW files with an added f projector. That projector was set by agreement with VASP, so a repeat in VASP isn't wholly independent. "}, "run_times": ["melt and quench of 2 cells with the learned potential PET-MAD, 64 runs (170 atoms): 2,472 to 7,018 s each on 4 vCPUs (AMD EPYC, Intel Xeon).", "r²SCAN relaxation in our DFT code, 126 runs (170 atoms): 130 to 1,284 s each on 16 vCPUs (AMD EPYC, Intel Xeon).", "HSE06 single point in our DFT code, 4 runs (170 atoms): 498 to 1,972 s each on 16 vCPUs (AMD EPYC, Intel Xeon)."]}